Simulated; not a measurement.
{"formula": "Nb2O5", "space_group": "P2_1/m", "property": "electric field gradients and quadrupole couplings", "method": {"name": "r²SCAN+rVV10", "program": "dft", "known_error": "In our tests on 74 crystals, 83 quadrupole couplings of various elements lay typically 10% from the measured ones, and within 25% four times in five, though small ones can be far off."}, "notes": ["The gradients are for atoms at rest. Vzz is the tensor's principal value of largest size. A coupling is the size of eQVzz/h, for the isotope's tabulated quadrupole moment Q (Stone, IAEA, INDC(NDS)-0833, 2021). A site's number counts its element's sites in the structure's order.", "The remaining notes are on the crystal's structure and ground state.", "In a wide-gap oxide of Ti, V, Nb, Ta, Mo or W, the gap in r²SCAN+rVV10 is typically 0 to 15% below the measured edge of absorption, by our tests."], "caution": "Some of these results are doubtful; see the notes after them.", "structure": {"cell": {"a": 6.658, "b": 3.792, "c": 6.843, "beta": 90.36}, "sites": [["Nb", "2e", 0.1984, 0.25, 0.106], ["Nb", "2e", 0.734, 0.25, 0.3088], ["O", "2e", 0.0327, 0.25, 0.3223], ["O", "2e", 0.251, 0.25, 0.7914], ["O", "2e", 0.459, 0.25, 0.1729], ["O", "2e", 0.6712, 0.25, 0.5511], ["O", "2e", 0.8585, 0.25, 0.9682]], "relaxed_in": "r²SCAN+rVV10", "starting_structure": "a calculated one from the Materials Project"}, "values": {"sites": {"Nb1": {"Vzz_1e21_V_per_m2": -9.65, "asymmetry": 0.8, "Vzz_axis": "at 48° to its shortest bond (to O)", "isotope": "93Nb", "quadrupole_coupling_size_MHz": 74.7, "highest_NQR_line_MHz": 11.8}, "Nb2": {"Vzz_1e21_V_per_m2": -1.07, "asymmetry": 0.86, "Vzz_axis": "at 83° to its shortest bond (to O)", "isotope": "93Nb", "quadrupole_coupling_size_MHz": 8.28, "highest_NQR_line_MHz": 1.29}, "O1": {"Vzz_1e21_V_per_m2": -1.2, "asymmetry": 0.01, "isotope": "17O", "quadrupole_coupling_size_MHz": 0.743, "highest_NQR_line_MHz": 0.223}, "O2": {"Vzz_1e21_V_per_m2": -3.45, "asymmetry": 0.42, "isotope": "17O", "quadrupole_coupling_size_MHz": 2.14, "highest_NQR_line_MHz": 0.622}, "O3": {"Vzz_1e21_V_per_m2": -2.18, "asymmetry": 0.99, "isotope": "17O", "quadrupole_coupling_size_MHz": 1.35, "highest_NQR_line_MHz": 0.358}, "O4": {"Vzz_1e21_V_per_m2": -2.93, "asymmetry": 0.01, "isotope": "17O", "quadrupole_coupling_size_MHz": 1.82, "highest_NQR_line_MHz": 0.545}, "O5": {"Vzz_1e21_V_per_m2": 4.04, "asymmetry": 0.54, "isotope": "17O", "quadrupole_coupling_size_MHz": 2.5, "highest_NQR_line_MHz": 0.714}}}, "ground_state": {"method": "r²SCAN+rVV10", "program": "dft", "energy_above_hull_meV_per_atom": 68, "magnetic_order": "none"}, "notes_on_the_results": {"notes": ["By Löwdin's projections, Nb1's d orbitals hold 3.02 electrons, and dxy + dx²−y² − (dxz + dyz)/2 − dz² is −0.14, with z along the axis of Vzz; Nb2's d orbitals hold 3.06 electrons, and dxy + dx²−y² − (dxz + dyz)/2 − dz² is +0.16, with z along the axis of Vzz. These counts move charge from anions to cations, so they compare only between sites with like neighbours, and to about 0.03 electron. A positive imbalance makes Vzz more positive, but uneven p orbitals, which aren't counted, often outweigh it.", "Where the asymmetry is near 1, Vzz's sign and axis say little.", "The remaining notes are on the crystal's structure and ground state.", "The crystal's relaxation moved far from the starting structure.", "The crystal lies 68 meV per atom above another structure of this formula, a measured one (COD 1528678) in space group C2/c."]}, "run_times": {"this_property": ["r²SCAN+rVV10 single point with electric field gradients (14 atoms, 216 k-points): 7 s on 16 vCPUs (AMD EPYC).", "r²SCAN+rVV10 single point (14 atoms, 216 k-points): 9 s on 16 vCPUs (AMD EPYC).", "Together these used 4.3 vCPU-minutes."]}}